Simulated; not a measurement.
{"formula": "RbI2Br", "space_group": "Pnma", "property": "relaxed structure and formation energy", "method": {"name": "r²SCAN+rVV10", "program": "dft"}, "notes": ["A learned potential took the relaxation's first steps, and DFT finished it. No distortion of lower symmetry was looked for, except any that an order of spins or orbitals brings, so the crystal may be unstable against one.", "The values with spin–orbit coupling rest on a further run, with no atom moved. All the others leave it out.", "The hull is built from a list of measured and predicted phases of these elements, in the same method. Most of those were relaxed by a learned potential and then loosely by DFT, which in a few left the potential's cell as it was.", "A label such as I1 counts that element's sites, in the structure's order.", "The formation energy is relative to bcc Rb, solid I₂ and solid Br₂.", "Our list of phases has no other structure of this formula, so none was compared.", "The gap of a halide in r²SCAN+rVV10 is typically 25 to 35% too narrow, by our tests.", "With spin–orbit coupling a gap in r²SCAN+rVV10 is usually too narrow, so it needn't be nearer the real one than the gap without."], "structure": {"cell": {"a": 10.504, "b": 6.326, "c": 9.421}, "sites": [["Rb", "4c", 0.1637, 0.25, 0.0429], ["I", "4c", 0.1282, 0.25, 0.5454], ["I", "4c", 0.4214, 0.25, 0.7627], ["Br", "4c", 0.3423, 0.25, 0.3538]], "relaxed_in": "r²SCAN+rVV10", "before_relaxation": {"source": "a calculated one from the Open Quantum Materials Database", "space_group": "Pnma", "cell": {"a": 10.753, "b": 6.619, "c": 9.749}, "sites": [["Rb", "4c", 0.1677, 0.25, 0.0497], ["I", "4c", 0.1329, 0.25, 0.5518], ["I", "4c", 0.4271, 0.25, 0.7636], ["Br", "4c", 0.3402, 0.25, 0.3659]]}}, "values": {"formation_energy_eV_per_atom": -1.009, "energy_above_hull_meV_per_atom": 0, "cohesive_energy_eV_per_atom": 2.31, "band_gap_eV": 2.1, "gap_is_direct": false, "least_direct_gap_eV": 2.17, "density_g_per_cm3": 4.45, "volume_Å3_per_atom": 39.13, "magnetic_order": "none", "formation_energy_with_spin_orbit_eV_per_atom": -1.003, "band_gap_with_spin_orbit_eV": 1.93, "least_direct_gap_with_spin_orbit_eV": 1.95, "dimensions_of_bonding": 3, "is_polar": false, "nearest_neighbours_Å": {"I–I": 2.83, "I–Br": 2.88, "Rb–Br": 3.48}, "neighbours": {"Rb": "4 Br (1 at 3.48, 1 at 3.51 and 2 at 3.63 Å) and 6 I at 3.78 to 3.89 Å", "I1": "1 I at 2.83 Å, 1 Br at 2.88 Å (I–I–Br 179°) and 2 Rb at 3.85 Å", "I2": "1 I at 2.83 Å and 4 Rb (1 at 3.78, 1 at 3.84 and 2 at 3.89 Å)", "Br": "1 I at 2.88 Å and 4 Rb (1 at 3.48, 1 at 3.51 and 2 at 3.63 Å)"}, "lowest_mixture_of_other_formulas": [{"formula": "Rb2I3Br3", "space_group": "P2_1/m", "share_of_atoms": 0.667, "formation_energy_eV_per_atom": -1.047, "structure_is_from": "our own calculations"}, {"formula": "RbI3", "space_group": "Pnma", "share_of_atoms": 0.333, "formation_energy_eV_per_atom": -0.905, "structure_is_from": "the Materials Project"}], "energy_above_that_mixture_meV_per_atom": -9}, "notes_on_the_results": {"notes": ["The relaxed crystal is itself among the listed phases, one built by analogy.", "No moments survive from a start with parallel spins.", "The band gap is indirect, from a point near k = (0, 0.47, 0.33) to the zone-boundary point k = (0, 0, 0.5). The least direct gap lies at a point near k = (0, 0, 0.47). Here k is in the reciprocal axes of the conventional cell."], "on_the_method": {"known_error": "On compounds with a large volume per atom in our tests, it missed measured formation enthalpies by 0.06 eV per atom and volumes by 1.7% on average. Its competing phases and elements may have used any of our builds. Put on one zero, their energies agreed within 0.13 meV per atom in nine of ten, but about one magnetic run in fifty ended in another state."}}, "run_times": {"relaxation_and_ground_state": ["The learned potential PET-MAD, first guess at the structure, which DFT may not use (16 atoms): 10 s on 4 vCPUs (Intel Xeon).", "r²SCAN+rVV10 single point, 2 runs (16 atoms): 12 s (12 k-points) and 36 s (16 k-points, spin-polarised) on 4 vCPUs (Intel Xeon).", "r²SCAN+rVV10 relaxation, 2 runs (16 atoms): 5 s (60 k-points, 2 steps) and 26 s (16 k-points, 8 steps) on 16 vCPUs.", "r²SCAN+rVV10 single point with band energies, 3 runs (16 atoms, 16 k-points): from 7 s (bands at 34 k-points) to 13 s (bands at 14 k-points) on 16 vCPUs, summing to 33 s.", "r²SCAN+rVV10 single point with band energies (16 atoms, 16 k-points, bands at 7 k-points): 18 s on 4 vCPUs (Intel Xeon).", "r²SCAN+rVV10+SOC single point with band energies, 2 runs (16 atoms, 12 k-points): 12 s (bands at 16 k-points) and 31 s (with a search for the band edges over many further k-points) on 16 vCPUs.", "Together these used 34 vCPU-minutes."]}}